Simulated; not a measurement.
{"material": "amorphous SiO₂/largely crystalline HfO₂ with an oxide layer of 75% La and 25% Al", "family": "dipole layers between amorphous silica and largely crystalline hafnia", "design": {"dopant": "La", "codopant": "Al", "share": 25}, "added_cations_1e14_per_cm2": {"Al": 1.81, "La": 5.44}, "method": "Learned potentials made this structure. NEP89 quenched the two films, and PET-MAD relaxed them, and then, with every mass set to 25 u, melted the middle of the stack at 5000 K, held it at 3200 K for 4.5 ps, cooled it to 1400 K in 9 ps and then to 100 K, and relaxed it. r²SCAN at 500 eV (PAW, Γ point, dipole correction) then relaxed it for up to 12 steps, towards 0.12 eV/Å. Atoms tagged 0 stayed where the potentials put them, and those tagged 2 moved as one body. The undoped stacks' and crystalline oxides' values were calculated beforehand in the DFT code, with the same PAW files. A threshold shift is the vacuum step of a blank, which is the same stack with a layer of HfO₂, less this stack's.", "check_against_measurements": "This method missed its check: for six elements, differences between mean shifts were 0.32 V off, where 0.25 was allowed and predicting no change gives 0.44. That supports a large change's direction, and not its size. The other quantities are unchecked. Measured with Al alone, in other stacks: +40 mV for each 10¹⁴/cm² (Suarez-Segovia et al., IEEE Electron Device Letters), and +0.12 V for 0.56 nm of its oxide (Zheng et al., IEEE Transactions on Electron Devices, 2022).", "limits": "There is no silicon channel, gate metal or fixed charge, and the layer was put at the interface by hand. The potentials have no explicit long-range electrostatics. PET-MAD's energies favour large dipoles more than r²SCAN's do, so it probably exaggerates differences between layers. The slab's free faces can set its gap. The melt's height is fixed by an assumed volume for each oxide, which the added thickness mostly repeats.", "note": "This is one small glass. Its step scatters from glass to glass by 0.6 to 1.2 V, depending on the layer, so only the mean of many is a prediction. A state's shares are as the DFT code divides it among the atoms, and another division would give other shares.", "zero_of_the_shifts": "The blank only adds HfO₂ to HfO₂, which should shift nothing, yet its vacuum step lies 0.26 ± 0.05 V from that of the stack with no layer, for an unknown cause. So the zero of these shifts is unsure by about that much, and those from the blank were mostly more negative than the measured ones.", "threshold_shift_of_all_cells_V": {"mean": -0.486, "standard_error": 0.073, "cells": 128, "mean_from_the_stack_with_no_layer": -0.221}, "r2SCAN": {"vacuum_step_hafnia_less_silica_eV": -1.246, "slab_gap_eV": 4.356, "highest_filled_state_shares": {"O": 0.95, "Si": 0.0, "Hf": 0.04, "Al": 0.0, "La": 0.0}, "lowest_empty_state_shares": {"O": 0.04, "Si": 0.0, "Hf": 0.0, "Al": 0.0, "La": 0.95}, "threshold_shift_V": -0.456, "largest_force_left_eV_per_angstrom": 0.11, "dopants": {"Al": {"effective_coordination_number": 4.26, "oxygen_bond_angstrom": 1.809, "share_of_its_oxygens_on_Si": 0.89, "share_of_its_oxygens_on_Hf": 0.33}, "La": {"effective_coordination_number": 5.48, "oxygen_bond_angstrom": 2.454, "share_of_its_oxygens_on_Si": 0.54, "share_of_its_oxygens_on_Hf": 0.54}}, "Si_O_Si_bridges": 38, "oxygens_on_one_Si": 20, "O_O_bonds": 0}, "structure_from_the_learned_potentials": {"cell_angstrom": [10.5, 10.5, 29.0], "elements": "O O O O O Si Si Si Si O Si Si O O O O O O O O Si Si O O Si Si O O O O Si O O Si Si O O Si O O Si Si Si Si O Si O O O O O O Si Si O O O Si O O O O O Si O O O O O Si O O Hf O Hf Hf Hf Hf O O O O O O O O O O O Hf O O O O O O O O O O O O O O Hf Hf Hf O O O O O Hf Hf Hf O O O O O Hf Hf Hf Hf Hf Hf O Hf O Hf Hf O O O O O Hf Hf O O Hf O O O O O O Al La O La La La Al O La La O O O O O O O", "tags": "01101001111001001110010101100011110000111111101110000111000000000011100122111121112121122122212112121221121221212121121212212222112211112122211211111111111111111111", "positions_angstrom": [[1.5, 6.109, 8.457], [0.168, 2.308, 11.359], [0.386, 10.152, 10.841], [9.453, 1.032, 5.13], [10.191, 8.286, 12.432], [4.208, 8.184, 6.136], [9.647, 2.476, 5.925], [10.079, 9.333, 13.667], [9.966, 8.809, 10.901], [3.81, 9.409, 10.393], [8.058, 4.896, 9.317], [3.072, 6.487, 8.324], [7.533, 4.379, 7.827], [1.747, 5.581, 13.443], [8.498, 3.562, 5.512], [2.8, 2.696, 7.45], [2.088, 1.445, 9.677], [5.584, 7.768, 11.373], [6.751, 5.158, 14.52], [9.347, 2.106, 7.488], [7.524, 4.675, 6.24], [2.948, 6.658, 13.498], [7.769, 8.031, 7.569], [1.08, 2.133, 14.306], [6.704, 9.218, 7.599], [0.036, 6.62, 8.741], [9.288, 4.974, 14.572], [3.265, 4.152, 5.365], [8.193, 6.123, 5.856], [9.105, 8.671, 5.329], [1.955, 0.889, 13.802], [5.368, 6.785, 15.991], [9.01, 0.758, 9.604], [5.204, 5.489, 14.95], [9.963, 10.041, 5.642], [0.976, 9.902, 5.122], [5.645, 8.907, 6.414], [2.952, 1.328, 8.314], [5.922, 0.625, 10.841], [2.223, 0.903, 12.214], [7.944, 4.017, 14.512], [4.032, 7.881, 10.97], [1.177, 1.082, 10.971], [3.978, 0.218, 15.92], [8.154, 3.808, 10.511], [2.338, 2.895, 5.893], [8.273, 3.127, 13.19], [3.616, 6.782, 9.831], [9.678, 5.34, 9.236], [3.351, 7.867, 7.489], [0.69, 3.065, 5.761], [9.98, 10.101, 7.264], [4.397, 5.188, 6.004], [5.018, 10.338, 9.821], [6.022, 9.092, 9.1], [4.423, 5.968, 13.614], [5.934, 4.643, 5.8], [2.359, 10.478, 5.738], [3.961, 5.355, 7.572], [3.424, 9.337, 5.316], [2.252, 0.192, 7.37], [2.692, 1.472, 5.143], [4.458, 0.77, 8.578], [8.807, 7.499, 6.462], [10.143, 7.243, 7.326], [4.354, 6.725, 5.389], [8.352, 8.849, 10.711], [7.307, 6.262, 9.737], [4.412, 4.254, 15.608], [9.003, 0.622, 8.046], [7.481, 0.161, 7.616], [0.098, 7.706, 9.919], [3.991, 4.962, 23.449], [5.141, 3.21, 23.874], [8.23, 8.405, 19.743], [8.196, 4.951, 19.74], [1.112, 8.538, 16.026], [0.293, 10.305, 18.597], [10.391, 3.22, 23.878], [1.619, 10.12, 20.227], [9.373, 6.687, 20.117], [9.548, 1.517, 18.19], [2.699, 3.218, 23.824], [2.854, 7.449, 14.996], [5.462, 4.962, 22.06], [4.287, 8.24, 17.951], [1.651, 6.757, 20.206], [5.461, 8.463, 22.057], [10.388, 10.219, 23.872], [5.702, 10.121, 18.326], [7.946, 10.218, 23.823], [7.988, 8.467, 21.866], [5.462, 1.465, 22.055], [4.12, 10.254, 19.609], [2.696, 10.215, 23.82], [9.29, 10.175, 19.924], [3.416, 0.911, 14.569], [2.74, 1.47, 21.865], [1.652, 3.238, 20.255], [2.739, 8.469, 21.86], [9.364, 3.23, 20.015], [5.138, 10.214, 23.87], [5.136, 6.712, 23.872], [2.883, 9.558, 16.252], [5.58, 6.698, 18.548], [1.327, 10.22, 22.347], [2.96, 1.467, 19.801], [7.99, 4.966, 21.868], [10.387, 6.716, 23.874], [1.567, 1.458, 18.399], [7.945, 6.72, 23.823], [6.862, 8.424, 18.165], [6.58, 3.214, 22.348], [8.119, 1.513, 19.721], [1.33, 3.22, 22.349], [1.541, 8.452, 18.196], [1.708, 4.913, 18.284], [7.991, 1.469, 21.867], [6.772, 10.167, 20.156], [7.948, 3.218, 23.824], [3.13, 4.873, 19.728], [3.989, 8.463, 23.446], [9.239, 8.467, 23.451], [0.352, 6.637, 18.661], [6.576, 6.714, 22.348], [9.242, 4.966, 23.452], [2.695, 6.719, 23.816], [3.994, 1.464, 23.448], [6.828, 6.701, 20.203], [0.32, 3.226, 18.598], [6.578, 10.215, 22.348], [0.211, 8.469, 22.061], [4.107, 3.029, 19.505], [6.88, 3.253, 20.063], [0.552, 6.621, 16.5], [9.516, 8.182, 18.096], [9.243, 1.469, 23.452], [2.98, 8.436, 19.716], [0.212, 1.473, 22.061], [2.74, 4.964, 21.863], [1.325, 6.718, 22.344], [6.882, 1.213, 18.104], [4.15, 6.768, 20.048], [0.211, 4.968, 22.059], [0.349, 3.241, 16.576], [0.202, 10.218, 16.6], [5.264, 9.668, 15.873], [4.222, 8.179, 16.114], [5.688, 3.262, 17.549], [4.409, 5.143, 18.163], [9.603, 1.571, 15.639], [8.616, 6.574, 16.242], [10.02, 4.306, 12.057], [6.952, 7.846, 10.318], [9.128, 0.102, 13.479], [8.009, 1.336, 11.448], [1.821, 4.547, 15.662], [9.804, 8.345, 14.936], [7.096, 5.378, 17.966], [1.135, 9.904, 14.097], [4.367, 1.142, 17.182], [7.686, 3.08, 15.798], [9.622, 5.03, 18.206], [3.035, 7.683, 12.248]]}, "structure_after_r2SCAN": {"cell_angstrom": [10.5, 10.5, 29.0], "elements": "O O O O O Si Si Si Si O Si Si O O O O O O O O Si Si O O Si Si O O O O Si O O Si Si O O Si O O Si Si Si Si O Si O O O O O O Si Si O O O Si O O O O O Si O O O O O Si O O Hf O Hf Hf Hf Hf O O O O O O O O O O O Hf O O O O O O O O O O O O O O Hf Hf Hf O O O O O Hf Hf Hf O O O O O Hf Hf Hf Hf Hf Hf O Hf O Hf Hf O O O O O Hf Hf O O Hf O O O O O O Al La O La La La Al O La La O O O O O O O", "tags": "01101001111001001110010101100011110000111111101110000111000000000011100122111121112121122122212112121221121221212121121212212222112211112122211211111111111111111111", "positions_angstrom": [[1.5, 6.109, 8.457], [0.133, 2.25, 11.332], [0.359, 10.12, 10.844], [9.453, 1.032, 5.13], [10.132, 8.203, 12.36], [4.208, 8.184, 6.136], [9.647, 2.476, 5.925], [9.98, 9.198, 13.624], [9.922, 8.796, 10.855], [3.765, 9.352, 10.374], [8.046, 4.891, 9.32], [3.072, 6.487, 8.324], [7.533, 4.379, 7.827], [1.574, 5.463, 13.327], [8.498, 3.562, 5.512], [2.8, 2.696, 7.45], [2.083, 1.419, 9.675], [5.551, 7.742, 11.384], [6.601, 4.963, 14.438], [9.347, 2.106, 7.488], [7.524, 4.675, 6.24], [2.811, 6.501, 13.423], [7.769, 8.031, 7.569], [0.913, 2.019, 14.236], [6.704, 9.218, 7.599], [0.031, 6.609, 8.731], [9.146, 4.816, 14.571], [3.265, 4.152, 5.365], [8.193, 6.123, 5.856], [9.105, 8.671, 5.329], [1.826, 0.785, 13.77], [5.213, 6.574, 15.914], [9.014, 0.73, 9.6], [5.051, 5.277, 14.88], [9.963, 10.041, 5.642], [0.976, 9.902, 5.122], [5.645, 8.907, 6.414], [2.952, 1.328, 8.314], [5.852, 0.557, 10.865], [2.188, 0.844, 12.205], [7.815, 3.846, 14.475], [3.999, 7.835, 10.974], [1.153, 1.044, 10.954], [3.815, 0.025, 15.908], [8.132, 3.798, 10.505], [2.338, 2.895, 5.893], [8.189, 2.957, 13.176], [3.626, 6.737, 9.826], [9.661, 5.34, 9.223], [3.351, 7.867, 7.489], [0.69, 3.065, 5.761], [9.98, 10.101, 7.264], [4.397, 5.188, 6.004], [4.97, 10.294, 9.812], [5.992, 9.072, 9.086], [4.248, 5.74, 13.548], [5.934, 4.643, 5.8], [2.359, 10.478, 5.738], [3.961, 5.355, 7.572], [3.424, 9.337, 5.316], [2.252, 0.192, 7.37], [2.692, 1.472, 5.143], [4.458, 0.77, 8.578], [8.807, 7.499, 6.462], [10.143, 7.243, 7.326], [4.354, 6.725, 5.389], [8.305, 8.844, 10.68], [7.284, 6.252, 9.738], [4.282, 4.038, 15.551], [9.003, 0.622, 8.046], [7.481, 0.161, 7.616], [0.077, 7.727, 9.866], [3.881, 4.692, 23.363], [5.031, 2.941, 23.788], [8.099, 8.147, 19.655], [8.07, 4.701, 19.654], [0.976, 8.312, 15.98], [0.175, 10.084, 18.53], [10.281, 2.95, 23.792], [1.5, 9.868, 20.146], [9.258, 6.439, 20.043], [9.43, 1.279, 18.136], [2.589, 2.948, 23.739], [2.709, 7.256, 14.932], [5.351, 4.692, 21.974], [4.135, 7.998, 17.872], [1.535, 6.485, 20.12], [5.35, 8.194, 21.972], [10.277, 9.949, 23.787], [5.575, 9.875, 18.264], [7.835, 9.948, 23.738], [7.877, 8.197, 21.78], [5.352, 1.195, 21.969], [4.002, 9.981, 19.565], [2.586, 9.945, 23.735], [9.165, 9.907, 19.836], [3.244, 0.793, 14.609], [2.63, 1.2, 21.78], [1.538, 2.978, 20.172], [2.628, 8.199, 21.775], [9.24, 2.98, 19.954], [5.028, 9.944, 23.784], [5.026, 6.442, 23.787], [2.737, 9.348, 16.207], [5.436, 6.453, 18.465], [1.216, 9.95, 22.262], [2.86, 1.21, 19.712], [7.879, 4.696, 21.782], [10.277, 6.446, 23.788], [1.454, 1.21, 18.319], [7.834, 6.45, 23.738], [6.722, 8.174, 18.072], [6.47, 2.944, 22.262], [7.995, 1.261, 19.639], [1.219, 2.95, 22.264], [1.387, 8.208, 18.124], [1.584, 4.661, 18.203], [7.881, 1.2, 21.781], [6.651, 9.903, 20.073], [7.838, 2.948, 23.739], [3.003, 4.624, 19.653], [3.879, 8.193, 23.36], [9.129, 8.197, 23.366], [0.224, 6.373, 18.584], [6.465, 6.444, 22.263], [9.132, 4.696, 23.366], [2.585, 6.449, 23.731], [3.884, 1.194, 23.363], [6.703, 6.444, 20.118], [0.196, 2.98, 18.538], [6.467, 9.945, 22.262], [0.1, 8.199, 21.976], [3.99, 2.784, 19.458], [6.757, 2.998, 19.959], [0.422, 6.383, 16.423], [9.352, 7.89, 17.996], [9.133, 1.199, 23.367], [2.847, 8.184, 19.636], [0.102, 1.203, 21.976], [2.63, 4.694, 21.778], [1.214, 6.448, 22.259], [6.768, 0.949, 18.019], [4.03, 6.527, 19.976], [0.1, 4.698, 21.974], [0.224, 3.006, 16.526], [0.042, 9.985, 16.543], [5.107, 9.49, 15.811], [4.086, 7.983, 16.038], [5.572, 3.023, 17.488], [4.28, 4.888, 18.1], [9.441, 1.367, 15.581], [8.447, 6.422, 16.199], [9.986, 4.228, 12.079], [6.909, 7.831, 10.312], [8.994, -0.054, 13.466], [7.94, 1.251, 11.436], [1.653, 4.346, 15.584], [9.708, 8.157, 14.85], [6.966, 5.152, 17.881], [1.01, 9.808, 14.048], [4.198, 0.901, 17.211], [7.538, 2.9, 15.751], [9.496, 4.771, 18.144], [2.98, 7.58, 12.228]]}, "run_times": ["melt and quench of 2 cells with the learned potential PET-MAD, 64 runs (164 atoms): 2,437 to 4,564 s each on 4 vCPUs (AMD EPYC, Intel Xeon).", "r²SCAN relaxation, 128 runs (164 atoms): 139 to 1,220 s each on 16 vCPUs (AMD EPYC, Intel Xeon).", "HSE06 single point, 4 runs (164 atoms): 522 to 1,167 s each on 16 vCPUs (AMD EPYC, Intel Xeon)."]}